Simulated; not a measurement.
{"formula": "Ho3TaO7", "space_group": "C222_1", "property": "piezoelectric response", "method": {"name": "r²SCAN, from the Berry phases and stresses of strained cells, the Born charges and the vibrations at Γ, at 0 K", "program": "our DFT code", "known_error": "In our tests of r²SCAN on three crystals like wurtzite, d₃₃ was 2 to 20% from the measured one, and a soft crystal's coefficients, or those whose electrons' and atoms' parts largely cancel, can be much further off; none of those tests used our PAW files with 4f in the core."}, "notes": ["The coefficients are the independent ones of one domain, in Voigt's notation, with x along a and y in the plane of a and b. e is for a held strain, and d for a free crystal. Both change sign in the inverted crystal.", "The values leave out spin–orbit coupling.", "The remaining notes are on the crystal's structure and ground state.", "Ho is calculated as trivalent, with its 4f electrons held in the core, so their moment and levels are left out. Its PAW file is pslibrary's, regenerated with an added f projector that was set by agreement with VASP.", "The gap in r²SCAN is usually too narrow, but the 4f levels that are left out, above all Pr's and Tb's, can really lie inside a wide gap, and make the real one narrower still.", "The ground state's values with spin–orbit coupling are our DFT code's without it, plus the changes that VASP finds in r²SCAN, since our DFT code can't add it with our PAW files that hold 4f electrons in the core."], "values": {"largest_longitudinal_e_C_per_m2": 0.15, "largest_longitudinal_d_pC_per_N": 0.8, "largest_shear_d_pC_per_N": 3.5, "size_of_hydrostatic_d_pC_per_N": 0.0, "largest_longitudinal_g_mV_m_per_N": 4.3, "largest_thickness_coupling_k2_percent": 0.0, "largest_shear_thickness_coupling_k2_percent": 0.2, "largest_clamped_film_e31f_C_per_m2": 0.29, "largest_harvesting_figure_GPa": 0.42, "e_C_per_m2": {"e14": -0.13, "e25": 0.04, "e36": -0.29}, "d_pC_per_N": {"d14": -1.2, "d25": 0.4, "d36": -3.5}, "elastic_constants_GPa": {"C11": 196, "C12": 83.1, "C13": 115, "C22": 312, "C23": 117, "C33": 331, "C44": 109, "C55": 102, "C66": 80.6}}, "structure": {"cell": {"a": 7.48, "b": 10.425, "c": 7.38}, "sites": [["Ho", "4a", 0.0354, 0, 0], ["Ho", "8c", 0.2322, 0.2679, 0.759], ["Ta", "4a", 0.5019, 0, 0], ["O", "4b", 0, 0.1292, 0.25], ["O", "4b", 0, 0.5699, 0.25], ["O", "4b", 0, 0.8607, 0.25], ["O", "8c", 0.1797, 0.371, 0.0448], ["O", "8c", 0.2063, 0.377, 0.4757]], "relaxed_in": "r²SCAN", "starting_structure": "a calculated one from the Materials Project"}, "ground_state": {"method": "r²SCAN", "program": "our DFT code", "energy_above_hull_meV_per_atom": 0, "magnetic_order_without_4f_moments": "none"}, "notes_on_the_results": {"notes": ["The longitudinal e is largest in size along (x, y, z) = (0.58, 0.58, 0.58), at −0.15 C/m². Of that, +0.06 comes from the electrons with the atoms held, and −0.21 from the atoms' shifts.", "A plate's most nearly longitudinal thickness vibration has a coupling k² of under 0.1%, however the plate is cut. A shear thickness vibration's k² is up to 0.2%, with the normal along (x, y, z) = (0.73, 0.00, 0.68). Its motion is along (x, y, z) = (0.00, 1.00, 0.00), with an e of 0.21 C/m² in size and a stiffness at zero field of 93.8 GPa. The static permittivity along that normal is 21.9.", "In a film that its substrate holds in the plane, the transverse coefficient e₃₁,f, which is the charge on its faces for a stretch in the plane, is up to 0.29 C/m² in size, with the film's normal along c. With that normal, e₃₁,f is −0.29 C/m² for a stretch along (x, y, z) = (0.71, 0.71, 0.00), against +0.29 for one across that. Of the −0.29, +0.02 comes from the electrons with the atoms held, and −0.31 from the atoms' shifts, to which the vibration at 92 cm⁻¹ (52% Ta, 31% Ho and 17% O, by kinetic energy) gives −0.21. The harvesting figure e₃₁,f²/ε is up to 0.42 GPa, with the normal along c, where the film's relative permittivity is 22.0.", "In size, the largest longitudinal d is 0.8 pC/N, along (x, y, z) = (0.58, 0.58, 0.58). The largest voltage coefficient g of a plate with electrodes on its faces, which is d over the free crystal's permittivity, both along its normal, is 4.3 mV m/N, along (x, y, z) = (0.58, 0.58, 0.57). The largest shear coefficient of any cut is 3.5 pC/N in size, with the field along c, and the shear in the plane normal to the field. The crystal isn't polar, so an equal pressure on all sides gives no polarisation."]}, "run_times": {"this_property": ["Our DFT code, r²SCAN DFPT Γ-point phonons, permittivity and Born charges with their ground state (22 atoms, 36 k-points, 144-point k-mesh for the field's response in a reduced basis): 8.2 min on 16 vCPUs (AMD EPYC).", "Our DFT code, r²SCAN single point with Berry-phase polarisation, 7 runs (22 atoms, 4×4×4 k-mesh): 30 to 37 s each on 4 vCPUs (AMD EPYC), summing to 4.0 min.", "Together these used 2.5 vCPU-hours."]}}